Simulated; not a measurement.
{"formula": "Ba2CaTeO6", "space_group": "Fm-3m", "property": "point defect", "of": {"defect": "Te on Ca's site"}, "method": {"name": "r²SCAN supercell at one k-point, searched from several starting structures in PBEsol, corrected for its size, and set against HSE06's band edges", "program": "VASP 6.6.1, with our DFT code for the band edges and the permittivity, and pydefect 0.10.1 for the correction", "known_error": "This sort of defect wasn't checked systematically, but donors' levels deeper than 0.1 eV were 0.4 eV from measured ones on average, and anion vacancies' 0.6 eV; formation energies were 0.5 eV off for Schottky and Frenkel pairs, nearly all in halides, and a like calculation of neutral oxygen vacancies was 0.8 eV off."}, "notes": ["Only the nearest neighbours are listed, so longer bonds may be left out.", "The remaining notes are on the crystal's structure and ground state.", "The gap in r²SCAN is typically 20 to 30% too narrow, by our tests."], "caution": "Some of these results are doubtful; see the notes after them.", "values": {"stable_charges": null, "transition_levels": null, "formation_energy_with_fermi_level_at_valence_band_top_eV": null, "formation_energy_with_fermi_level_in_mid_gap_eV": null}, "structure": {"cell": {"a": 8.409}, "sites": [["Ba", "8c", 0.25, 0.25, 0.25], ["Ca", "4a", 0, 0, 0], ["Te", "4b", 0.5, 0.5, 0.5], ["O", "24e", 0.2705, 0, 0]], "relaxed_in": "r²SCAN", "starting_structure": "a calculated one from the Materials Project"}, "ground_state": {"method": "r²SCAN", "program": "our DFT code", "energy_above_hull_meV_per_atom": 0, "magnetic_order": "none"}, "notes_on_the_results": {"notes": ["Charges from +4 to −4 were calculated, in a supercell of 60 atoms whose images lie 10.3 Å apart. There, at one mean-value k-point, away from Γ, VASP relaxed 29 defect structures with PBEsol, and then, with r²SCAN, the best at each charge that the defect held. A relaxation stops, often at its first step in the second functional, once it is predicted to gain under 4 meV more in the first or 8 meV in the second, and that gain is counted. One that runs out of steps may have up to 50 meV left. The size correction (after Kumagai and Oba) uses a static permittivity of 17.1.", "The band edges are HSE06's, by our DFT code, 5.2 eV apart. Aligned by the mean electrostatic potential, HSE06's valence-band top lies 0.81 eV below r²SCAN's, and its conduction-band bottom 0.29 eV above r²SCAN's, whose gap is 4.13 eV with the supercell's settings. These values leave out spin–orbit coupling, which hardly changes the ground state's gap. Unless it is said below, a deep level stays put while those edges move, so its depth changes by that edge's shift.", "The defect's levels aren't settled, since at a charge of −3 and −4 the whole cell rearranged. Started from the same rearrangement, the perfect supercell gains nothing that matters in PBEsol, so the rearrangement is the defect's own, and reaches too far for this cell.", "The study goes on without counting those runs of the defect, so none of the numbers below is settled. That leaves no calculated state at a charge of −3 and −4, though one there may be stable. It may lie far lower, so any formation energy below may be far too high, and any charge beyond those that were calculated is a guess. As the Fermi level rises through the gap, the defect's charge goes from +4 to +2, then 0, then −2. (+4/+2) lies 1.88 eV above the valence-band top and 3.34 eV below the conduction-band bottom. It takes more than one electron at once (negative U), and there the charge +3 lies 0.47 eV higher. (+2/0) lies 3.58 eV above the valence-band top and 1.65 eV below the conduction-band bottom. It takes more than one electron at once (negative U), and there the charge +1 lies 0.12 eV higher. (0/−2) lies 3.81 eV above the valence-band top and 1.41 eV below the conduction-band bottom. It takes more than one electron at once (negative U), and there the charge −1 lies 0.24 eV higher.", "At a charge of +4, it has 6 O at 1.96 Å, where Ca had 6 O at 2.27 Å. At a charge of +2, it has 6 O at 2.11 to 2.22 Å, where Ca had 6 O at 2.27 Å. At a charge of 0, it has 6 O at 1.83 to 2.34 Å, where Ca had 6 O at 2.27 Å. At a charge of −2, it has 6 O at 1.86 to 2.40 Å, where Ca had 6 O at 2.27 Å, and 2 O atoms have moved 0.6 to 0.7 Å towards the defect's site.", "Formation energy, not settled: 1.82 eV with the Fermi level in mid-gap (−7.17 eV at the valence-band top and 0.92 eV at the conduction-band bottom), under the conditions of growth that favour the defect most, with chemical potentials, counted from the elements at 0 K, of 0.00 eV for Te and −5.33 eV for Ca, in equilibrium with solid BaTeO₃ from the Materials Project. Under the conditions that favour it least, it costs 5.52 eV more. Where the energy is below zero, the defect would form until it had moved the Fermi level.", "At a charge of +4 the defect can capture an electron from the conduction-band bottom, which frees 2.87 eV. Its luminescence isn't settled, since its levels aren't, so these numbers are only for information. The atoms then move, by 2.1 amu^½ Å in mass-weighted distance, and give 0.68 eV to phonons, so the emission peaks at 2.19 eV. Of that relaxation, 0.04 eV is the correction for the cell's size, mostly for the ions' polarisation beyond it. The motion and its forces are only those within the cell. By the forces that set off that motion, the phonons' mean energy is 60 meV, and so the Huang–Rhys factor is 11. That makes the band 0.48 eV wide at half its height in the cold, and 0.53 eV at 300 K. The two states' parabolas cross 1.8 eV up, which is the classical barrier to capture without light. Any error in HSE06's gap passes into these energies. This capture is at the level (+4/+3), 2.35 eV above the valence-band top and 2.87 eV below the conduction-band bottom. That isn't among the levels above, since the state at a charge of +3 misses being stable by 0.47 eV where it comes nearest. In that state, with one unpaired electron, it has 6 O at 2.06 Å, where Ca had 6 O at 2.27 Å.", "At a charge of −3 and −4 at least one starting structure didn't settle, or rearranged the whole cell, and is left out.", "These further numbers aren't settled. States at a charge of −3 and −4 aren't counted, since the whole cell rearranged. If they are counted, then by r²SCAN's own states, at +4, +3, +2, +1, 0, −1, −2, −3 and −4, (−2/−4) lies 1.17 eV below the conduction-band bottom, and the uncounted state at a charge of −3 misses being stable by 0.15 eV."]}, "run_times": {"this_property": ["Our DFT code, HSE06 single point with band energies (10 atoms, 4×4×4 k-mesh, bands at 1 k-point): 30 s on 16 vCPUs (AMD EPYC).", "Our DFT code, r²SCAN single point with band energies (10 atoms, 5×5×5 k-mesh, bands at 4 k-points): 4 s on 4 vCPUs (AMD EPYC).", "Our DFT code, r²SCAN DFPT Γ-point phonons, permittivity and Born charges with their ground state (10 atoms, 4×4×4 k-mesh, further k-points of its own for the field's response): 63 s on 4 vCPUs (Intel Xeon Platinum 8488C).", "pydefect, finite-size charge corrections, 35 runs: 2 to 3 s each on 4 vCPUs, summing to 72 s.", "Its runs, timed or not, include those on the perfect crystal, and any on an element, but not those behind its hull of competing phases."]}}